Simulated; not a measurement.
{"material": "amorphous SiO₂/largely crystalline HfO₂ with an oxide layer of 75% Lu and 25% Zr", "family": "dipole layers between amorphous silica and largely crystalline hafnia", "design": {"dopant": "Lu", "codopant": "Zr", "share": 25}, "added_cations_1e14_per_cm2": {"Lu": 5.44, "Zr": 1.81}, "method": "Learned potentials made this structure. NEP89 quenched the two films, and PET-MAD relaxed them, and then, with every mass set to 25 u, melted the middle of the stack at 5000 K, held it at 3200 K for 4.5 ps, cooled it to 1400 K in 9 ps and then to 100 K, and relaxed it. r²SCAN at 500 eV (PAW, Γ point, dipole correction) then relaxed it for up to 12 steps, towards 0.12 eV/Å. Atoms tagged 0 stayed where the potentials put them, and those tagged 2 moved as one body. The undoped stacks' and crystalline oxides' values were calculated beforehand in the DFT code, with the same PAW files. A threshold shift is the vacuum step of a blank, which is the same stack with a layer of HfO₂, less this stack's.", "check_against_measurements": "This method missed its check: for six elements, differences between mean shifts were 0.32 V off, where 0.25 was allowed and predicting no change gives 0.44. That supports a large change's direction, and not its size. The other quantities are unchecked. No measured shift was compared for Lu. No measured shift was compared for Zr.", "limits": "There is no silicon channel, gate metal or fixed charge, and the layer was put at the interface by hand. The potentials have no explicit long-range electrostatics. PET-MAD's energies favour large dipoles more than r²SCAN's do, so it probably exaggerates differences between layers. The slab's free faces can set its gap. The melt's height is fixed by an assumed volume for each oxide, which the added thickness mostly repeats.", "note": "This is one small glass. Its step scatters from glass to glass by 0.6 to 1.2 V, depending on the layer, so only the mean of many is a prediction. A state's shares are as the DFT code divides it among the atoms, and another division would give other shares.", "zero_of_the_shifts": "The blank only adds HfO₂ to HfO₂, which should shift nothing, yet its vacuum step lies 0.26 ± 0.05 V from that of the stack with no layer, for an unknown cause. So the zero of these shifts is unsure by about that much, and those from the blank were mostly more negative than the measured ones. This layer's mean shift is negative from the blank and positive from the stack with no layer, so the calculation doesn't show which way it moves a threshold.", "threshold_shift_of_all_cells_V": {"mean": -0.255, "standard_error": 0.071, "cells": 127, "mean_from_the_stack_with_no_layer": 0.009}, "r2SCAN": {"vacuum_step_hafnia_less_silica_eV": -0.923, "slab_gap_eV": 3.839, "highest_filled_state_shares": {"Si": 0.0, "O": 0.94, "Hf": 0.04, "Lu": 0.01, "Zr": 0.0}, "lowest_empty_state_shares": {"Si": 0.03, "O": 0.47, "Hf": 0.03, "Lu": 0.05, "Zr": 0.42}, "threshold_shift_V": -0.469, "largest_force_left_eV_per_angstrom": 0.848, "dopants": {"Lu": {"effective_coordination_number": 5.02, "oxygen_bond_angstrom": 2.182, "share_of_its_oxygens_on_Si": 0.38, "share_of_its_oxygens_on_Hf": 0.58}, "Zr": {"effective_coordination_number": 4.63, "oxygen_bond_angstrom": 2.055, "share_of_its_oxygens_on_Si": 0.6, "share_of_its_oxygens_on_Hf": 0.2}}, "Si_O_Si_bridges": 41, "oxygens_on_one_Si": 14, "O_O_bonds": 0}, "structure_from_the_learned_potentials": {"cell_angstrom": [10.5, 10.5, 29.0], "elements": "Si O O O O O O O O O Si Si O Si O O O O O Si O O Si Si Si O O Si O O O O O Si Si Si Si O O O Si O Si O O Si O Si O O O O O O O Si Si O O Si O Si Si O O Si O O O O O Si Hf Hf O Hf Hf O O O Hf O Hf O O O O O O O O O O O Hf Hf O O O O O O O O O O O Hf O O O Hf O Hf Hf O Hf O O Hf O Hf Hf O O Hf O O Hf O O Hf Hf O Hf O O O Hf O Hf O O Hf Lu O Zr O O O O O O O Lu O O O O Lu O Lu Zr Lu Lu", "tags": "010010000000111110100001100110100011110101010110101010110010011000011110111212122212222222211122112221121221121212111212122211122111212111121221111111111111111111111", "positions_angstrom": [[1.001, 0.464, 6.172], [0.529, 9.212, 10.035], [0.733, 9.462, 5.545], [10.414, 1.648, 5.83], [1.646, 7.807, 12.687], [9.079, 9.995, 8.509], [3.467, 5.588, 7.384], [7.79, 6.24, 5.184], [2.524, 7.428, 5.559], [0.857, 7.606, 7.497], [3.625, 1.691, 6.636], [9.263, 5.832, 5.767], [3.323, 3.488, 14.581], [2.608, 9.447, 15.152], [6.726, 4.371, 12.288], [4.986, 1.634, 12.888], [8.532, 6.853, 11.444], [1.061, 4.887, 7.734], [0.398, 1.526, 12.73], [0.24, 6.236, 8.127], [2.949, 3.075, 7.122], [9.174, 3.035, 7.864], [0.988, 7.881, 5.894], [9.029, 5.636, 10.475], [2.669, 4.284, 11.033], [4.939, 6.402, 5.236], [7.831, 2.153, 5.806], [1.117, 1.823, 11.325], [10.39, 6.258, 9.74], [4.55, 7.909, 7.316], [4.902, 1.649, 10.174], [6.599, 3.22, 7.864], [0.977, 0.293, 7.778], [2.572, 4.368, 7.996], [8.025, 3.437, 11.822], [0.099, 10.426, 9.108], [0.605, 8.021, 17.018], [7.209, 9.12, 10.385], [10.41, 6.859, 5.174], [5.308, 7.997, 12.012], [3.802, 6.824, 6.351], [7.801, 2.668, 10.345], [9.294, 2.764, 6.24], [8.049, 4.962, 9.367], [5.089, 1.95, 5.968], [5.686, 8.524, 10.538], [3.004, 4.124, 9.479], [7.906, 3.385, 8.841], [1.31, 3.444, 11.266], [3.947, 0.714, 7.869], [2.634, 1.186, 11.366], [9.305, 6.053, 7.391], [0.246, 1.281, 10.061], [6.349, 5.993, 7.346], [2.777, 5.78, 11.503], [4.113, 1.84, 11.567], [7.565, 9.588, 8.84], [6.233, 4.165, 5.409], [9.927, 9.588, 13.14], [6.339, 5.727, 5.739], [6.504, 0.295, 8.614], [4.963, 0.46, 9.095], [0.277, 0.276, 13.772], [2.498, 0.951, 5.724], [7.126, 8.416, 7.821], [6.422, 2.822, 6.277], [9.533, 4.225, 5.514], [3.696, 8.38, 14.525], [5.637, 7.17, 9.631], [3.894, 3.479, 11.74], [4.618, 9.588, 9.943], [5.906, 7.376, 8.051], [1.869, 3.26, 19.62], [8.984, 2.227, 19.701], [8.285, 7.015, 18.567], [8.804, 6.944, 23.397], [5.197, 8.596, 19.536], [1.801, 8.199, 21.813], [4.056, 6.841, 19.478], [1.804, 0.224, 22.008], [3.553, 9.611, 22.296], [5.303, 8.199, 21.815], [9.218, 3.047, 14.989], [0.056, 5.795, 23.821], [3.553, 2.988, 23.768], [8.804, 5.472, 22.011], [0.054, 8.234, 23.77], [5.302, 2.948, 21.811], [7.049, 2.987, 23.767], [7.053, 8.237, 23.772], [3.555, 0.548, 23.821], [7.075, 9.093, 20.179], [3.369, 5.826, 16.554], [8.322, 2.165, 16.536], [3.554, 4.36, 22.296], [0.054, 9.609, 22.299], [6.076, 5.634, 17.066], [1.781, 5.466, 18.966], [0.054, 2.986, 23.766], [7.052, 0.547, 23.826], [1.804, 2.949, 21.812], [5.139, 0.047, 18.975], [0.539, 1.777, 19.047], [3.554, 5.797, 23.824], [6.174, 3.362, 15.242], [8.803, 8.199, 21.815], [5.305, 0.223, 22.007], [8.957, 8.654, 19.561], [8.454, 3.779, 18.599], [5.302, 5.474, 22.008], [2.865, 3.45, 17.737], [7.053, 9.61, 22.301], [0.114, 9.687, 20.246], [1.805, 6.944, 23.395], [5.232, 2.096, 19.634], [3.602, 4.188, 20.24], [5.289, 0.019, 16.99], [8.802, 0.223, 22.012], [1.84, 10.429, 14.128], [5.304, 1.694, 23.395], [7.051, 10.072, 16.176], [8.803, 1.695, 23.396], [5.303, 6.944, 23.397], [7.052, 5.798, 23.821], [3.324, 9.185, 20.204], [2.299, 4.201, 16.001], [7.094, 1.841, 20.173], [0.054, 0.547, 23.822], [1.805, 1.696, 23.395], [10.493, 3.976, 20.24], [10.457, 7.133, 19.986], [1.973, 7.292, 19.889], [7.052, 4.36, 22.296], [8.743, 0.342, 18.683], [0.054, 4.36, 22.296], [5.276, 8.442, 17.496], [5.685, 3.961, 18.885], [5.682, 1.938, 17.512], [6.855, 3.66, 17.14], [1.806, 5.474, 22.005], [8.778, 0.22, 16.707], [3.55, 8.238, 23.767], [8.803, 2.949, 21.813], [4.11, 5.145, 18.441], [5.022, 7.016, 15.773], [8.399, 4.674, 15.891], [3.436, 7.217, 12.739], [10.012, 0.903, 15.101], [0.005, 6.523, 16.892], [9.304, 4.436, 11.534], [4.764, 5.853, 13.704], [0.48, 3.754, 15.441], [8.416, 2.657, 13.17], [3.417, 10.325, 16.257], [8.152, 6.66, 16.457], [1.395, 8.516, 15.72], [9.738, 8.919, 17.242], [3.168, 1.624, 19.799], [7.006, 7.193, 14.772], [9.909, 5.498, 18.809], [1.635, 8.432, 18.245], [6.762, 6.495, 12.844], [5.101, 3.564, 13.7], [10.399, 8.213, 11.694], [1.81, 0.06, 19.32]]}, "structure_after_r2SCAN": {"cell_angstrom": [10.5, 10.5, 29.0], "elements": "Si O O O O O O O O O Si Si O Si O O O O O Si O O Si Si Si O O Si O O O O O Si Si Si Si O O O Si O Si O O Si O Si O O O O O O O Si Si O O Si O Si Si O O Si O O O O O Si Hf Hf O Hf Hf O O O Hf O Hf O O O O O O O O O O O Hf Hf O O O O O O O O O O O Hf O O O Hf O Hf Hf O Hf O O Hf O Hf Hf O O Hf O O Hf O O Hf Hf O Hf O O O Hf O Hf O O Hf Lu O Zr O O O O O O O Lu O O O O Lu O Lu Zr Lu Lu", "tags": "010010000000111110100001100110100011110101010110101010110010011000011110111212122212222222211122112221121221121212111212122211122111212111121221111111111111111111111", "positions_angstrom": [[1.001, 0.464, 6.172], [0.54, 9.087, 9.898], [0.733, 9.462, 5.545], [10.414, 1.648, 5.83], [2.309, 8.308, 12.036], [9.079, 9.995, 8.509], [3.467, 5.588, 7.384], [7.79, 6.24, 5.184], [2.524, 7.428, 5.559], [0.857, 7.606, 7.497], [3.625, 1.691, 6.636], [9.263, 5.832, 5.767], [3.501, 3.0, 14.569], [2.563, 8.873, 15.193], [6.862, 4.117, 12.302], [5.116, 1.504, 12.686], [8.59, 6.735, 11.453], [1.061, 4.887, 7.734], [0.505, 0.95, 12.68], [0.24, 6.236, 8.127], [2.949, 3.075, 7.122], [9.174, 3.035, 7.864], [0.988, 7.881, 5.894], [9.038, 5.544, 10.475], [2.517, 4.17, 11.177], [4.939, 6.402, 5.236], [7.831, 2.153, 5.806], [1.17, 1.541, 11.359], [10.413, 6.186, 9.741], [4.55, 7.909, 7.316], [4.9, 1.741, 10.041], [6.599, 3.22, 7.864], [0.977, 0.293, 7.778], [2.572, 4.368, 7.996], [8.158, 3.227, 11.772], [0.096, 10.369, 9.08], [0.626, 7.187, 16.605], [7.219, 9.089, 10.373], [10.41, 6.859, 5.174], [5.399, 7.873, 12.011], [3.802, 6.824, 6.351], [7.856, 2.567, 10.268], [9.294, 2.764, 6.24], [8.024, 4.946, 9.366], [5.089, 1.95, 5.968], [5.7, 8.513, 10.557], [2.788, 4.259, 9.574], [7.906, 3.385, 8.841], [1.288, 3.161, 11.447], [3.947, 0.714, 7.869], [2.726, 1.039, 11.292], [9.305, 6.053, 7.391], [0.263, 1.172, 10.062], [6.349, 5.993, 7.346], [2.356, 5.583, 11.903], [4.144, 1.804, 11.458], [7.565, 9.588, 8.84], [6.233, 4.165, 5.409], [10.132, 8.96, 13.031], [6.339, 5.727, 5.739], [6.504, 0.295, 8.614], [4.97, 0.457, 9.085], [0.286, -0.263, 13.717], [2.498, 0.951, 5.724], [7.126, 8.416, 7.821], [6.422, 2.822, 6.277], [9.533, 4.225, 5.514], [3.826, 8.036, 14.542], [5.606, 7.172, 9.623], [3.873, 3.416, 11.732], [4.652, 9.614, 9.988], [5.906, 7.376, 8.051], [1.733, 2.349, 19.358], [8.857, 1.323, 19.461], [8.219, 6.239, 18.219], [8.693, 5.945, 23.172], [5.069, 7.72, 19.333], [1.689, 7.199, 21.588], [3.907, 5.978, 19.254], [1.692, -0.775, 21.783], [3.442, 8.612, 22.072], [5.191, 7.2, 21.59], [9.01, 2.379, 14.994], [-0.055, 4.795, 23.596], [3.442, 1.988, 23.543], [8.692, 4.473, 21.786], [-0.058, 7.235, 23.545], [5.19, 1.949, 21.587], [6.938, 1.987, 23.542], [6.941, 7.238, 23.548], [3.443, -0.452, 23.596], [6.947, 8.125, 19.992], [3.147, 5.231, 16.413], [8.33, 1.373, 16.691], [3.442, 3.36, 22.072], [-0.058, 8.61, 22.074], [5.65, 4.616, 16.88], [1.658, 4.582, 18.781], [-0.058, 1.987, 23.541], [6.941, -0.452, 23.601], [1.692, 1.95, 21.587], [5.095, -0.788, 18.834], [0.397, 0.85, 18.768], [3.442, 4.798, 23.599], [6.646, 2.736, 15.015], [8.691, 7.2, 21.59], [5.194, -0.776, 21.782], [8.849, 7.727, 19.422], [8.217, 3.025, 18.696], [5.191, 4.474, 21.783], [2.655, 2.693, 17.437], [6.941, 8.61, 22.076], [0.094, 8.671, 20.017], [1.693, 5.945, 23.17], [5.088, 1.274, 19.486], [3.475, 3.209, 20.013], [5.149, -0.735, 16.888], [8.691, -0.777, 21.787], [1.779, 9.999, 14.368], [5.192, 0.695, 23.17], [6.878, 9.442, 15.935], [8.692, 0.696, 23.172], [5.191, 5.945, 23.172], [6.94, 4.799, 23.596], [3.189, 8.31, 19.955], [2.151, 3.604, 15.769], [6.996, 0.876, 19.857], [-0.058, -0.452, 23.597], [1.693, 0.697, 23.17], [10.385, 3.036, 19.994], [10.288, 6.146, 19.72], [1.781, 6.437, 19.631], [6.94, 3.361, 22.072], [8.712, -0.792, 18.455], [-0.057, 3.361, 22.071], [5.233, 7.657, 17.324], [5.588, 3.144, 18.846], [5.52, 1.197, 17.294], [6.782, 2.909, 17.159], [1.694, 4.475, 21.78], [8.654, -0.605, 16.485], [3.438, 7.239, 23.542], [8.691, 1.949, 21.588], [3.955, 4.283, 18.238], [4.972, 6.251, 15.698], [8.501, 3.991, 16.286], [3.572, 7.096, 12.698], [9.776, 0.298, 14.898], [0.138, 5.65, 16.55], [9.375, 4.295, 11.447], [4.841, 5.479, 13.564], [0.325, 3.077, 15.207], [8.619, 2.32, 12.996], [3.116, 9.562, 16.569], [8.468, 6.101, 16.175], [1.519, 7.638, 15.346], [9.686, 8.021, 16.459], [3.042, 0.725, 19.453], [7.019, 6.498, 14.75], [9.802, 4.536, 18.455], [1.461, 7.581, 17.942], [6.804, 6.261, 12.712], [5.27, 3.282, 13.713], [10.844, 7.833, 11.457], [1.719, -0.848, 18.936]]}, "run_times": ["melt and quench of 2 cells with the learned potential PET-MAD, 64 runs (165 atoms): 2,137 to 4,841 s each on 4 vCPUs (AMD EPYC, Intel Xeon).", "r²SCAN relaxation, 127 runs (165 atoms): 140 to 736 s each on 16 vCPUs (AMD EPYC, Intel Xeon).", "HSE06 single point, 4 runs (165 atoms): 404 to 910 s each on 16 vCPUs (AMD EPYC, Intel Xeon)."]}